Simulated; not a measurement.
{"formula": "LiGaTe2", "space_group": "I-42d", "property": "lattice thermal conductivity", "of": {"temperature_K": 600}, "method": {"name": "the phonons' Boltzmann equation with three-phonon, four-phonon and isotope scattering, and wave-like tunnelling between branches, on forces from r²SCAN+rVV10", "program": "The DFT code, phono3py 4.13 and FourPhonon 1.3, with our own scripts for the force constants", "known_error": "In our tests near 300 K, some in PBEsol, crystals that were too anharmonic for this method or had imaginary modes came out at 0.3 to 4 times the measured value."}, "notes": ["The crystal is taken as perfectly ordered, and any mixing of its elements on one kind of site, as in a solid solution, would usually lower the conductivity, and greatly if their masses differ widely.", "Wavevectors q are in the reciprocal axes of the conventional cell.", "The values leave out spin–orbit coupling.", "The remaining notes are on the crystal's structure and ground state.", "The gap in r²SCAN+rVV10 is typically 20 to 30% too narrow, by our tests.", "With spin–orbit coupling a gap in r²SCAN+rVV10 is usually too narrow, so it needn't be nearer the real one than the gap without."], "caution": "Some of these results are doubtful; see the notes after them.", "structure": {"cell": {"a": 6.335, "c": 11.754}, "sites": [["Li", "4a", 0, 0, 0], ["Ga", "4b", 0, 0, 0.5], ["Te", "8d", 0.2654, 0.25, 0.125]], "relaxed_in": "r²SCAN+rVV10", "starting_structure": "a calculated one from the Materials Project"}, "values": {"conductivity_W_per_m_K": null}, "ground_state": {"method": "r²SCAN+rVV10", "program": "dft", "energy_above_hull_meV_per_atom": 0, "magnetic_order": "none"}, "notes_on_the_results": {"notes": ["The conductivity isn't settled, since in displacements as large as thermal motion's at 600 K the cubic forces are 31.3% of the harmonic ones, and we trust force constants of the lattice at rest only up to 30%. Its phonons' widths are on average 3.6% of their frequencies. The fitted force constants give no imaginary phonon.", "The solution itself came to 2.46 W/(m K), as a mean over directions. That and the figures below may be far off, and count as no values. In our tests, crystals that were too anharmonic mostly came out at 0.4 to 0.9 times their measured conductivities, but CuI at 4 times. The force constants were fitted to the forces in 140 randomly displaced supercells, with Born charges found by perturbation theory with r²SCAN.", "By direction, the solution came to 2.21 W/(m K) in the plane of a and b, and 2.97 along c.", "The heat capacity is 1.38 MJ/(m³ K). In displacements as large as classical thermal motion's, the cubic forces are 31% of the harmonic ones. The strongest bonds set that figure, which says little of a loosely held atom. Over all the modes, most of which carry little heat, the phonons' widths are on average 3.6% of their frequencies, and would be 0.8% without four-phonon scattering. Four-phonon collisions make 32% of the scattering of those that carry the heat.", "Half of the heat is carried by phonons below 30 cm⁻¹, and nine tenths below 70, in a spectrum that reaches 345 and whose widest gap runs from 220 to 306. Half is carried by free paths of over 47 nm, in modes that hold 1.1% of the heat capacity. Half is carried by phonons that are faster than 1.6 km/s, and half by those that live longer than 25 ps. These medians follow whichever modes still carry the heat, so more scattering can raise them.", "By frequency, in steps of 10 cm⁻¹ from zero, the shares of the heat are 4, 24, 23, 22, 6, 6, 5, 4 and 3%, with 3% above 90. By branch, counted from the lowest at each wavevector, the first 6 carry 27, 29, 21, 3, 3 and 3%, and the other 18 together 13%.", "These are the 8 modes with the largest shares of the heat on this mesh of 1,210 wavevectors, each with its number of equivalent wavevectors, its frequency, speed and lifetime, and their joint share: branch 3 at q = (1/11, 0, 1/5), ×8, 25 cm⁻¹, 3.2 km/s, 41 ps, 3.5%; branch 2 at q = (1/11, 0, 0), ×4, 10 cm⁻¹, 2.1 km/s, 190 ps, 3.5%; branch 3 at q = (1/11, 0, 0), ×4, 15 cm⁻¹, 3.0 km/s, 81 ps, 3.0%; branch 2 at q = (1/11, 0, 1/5), ×8, 15 cm⁻¹, 2.0 km/s, 70 ps, 2.2%; branch 1 at q = (1/11, 0, 0), ×4, 8 cm⁻¹, 1.6 km/s, 200 ps, 2.1%; branch 3 at q = (1/11, 1/11, 1/5), ×8, 30 cm⁻¹, 3.1 km/s, 30 ps, 2.0%; branch 1 at q = (2/11, 1/11, 1/5), ×16, 18 cm⁻¹, 1.9 km/s, 45 ps, 1.8%; branch 1 at q = (1/11, 0, 1/5), ×8, 10 cm⁻¹, 1.4 km/s, 110 ps, 1.7%. The modes nearest Γ also stand for the longer waves that the mesh misses, so their shares, and those of the lowest frequencies, depend on the mesh. The four-phonon rates are sampled at random, so the lifetime and share of a mode that is scattered mostly that way can be far off.", "It would be 56% higher without four-phonon scattering, 1% higher with one isotope of each element, and the same by relaxation times. Tunnelling between modes gives 4% of it, or 0.10 W/(m K), which is left out of the shares of the heat above. Our own correction for the longest sound waves, which phono3py's mesh samples poorly, gives 11% of the conductivity. In grains of 100 nm, whose walls scatter every phonon, it is 1.61 W/(m K), or 65% as much. That includes 0.10 W/(m K) of tunnelling, which was calculated again with the walls' scattering added to the modes' widths. Of the heat in those grains, tunnelling aside, half is carried below 36 cm⁻¹ and nine tenths below 79, and the lowest three branches carry 67%. With tunnelling, the conductivity within such a grain is 1.46 W/(m K) along a, 1.46 along b and 1.90 along c. Tunnelling isn't calculated again for the mean values without four-phonon scattering and with one isotope of each element, but is held at 0.10 W/(m K).", "By the fitted force constants, the lowest optical mode at Γ is 49 cm⁻¹, with 88% of its kinetic energy on Te; and the lowest mode of the waves that double the cell, at q = (1/2, 0, 1/2), is 31 cm⁻¹, with 75% of its kinetic energy on Te and 23% on Ga. Under 40 cm⁻¹ the fit can be off by tens of cm⁻¹, and can hide a weak instability. A mode can be low because its atoms are heavy, so these shares needn't show which atom is held most loosely.", "A separate calculation of its harmonic spectrum, by frozen waves, found no imaginary mode at its own wavevectors."]}, "run_times": {"this_property": ["Drawing of randomly displaced supercells: 1 s on 4 vCPUs (AMD EPYC).", "r²SCAN+rVV10 single point, 139 runs: from 10 s (24 atoms, 9 k-points) to 3.0 min (40 atoms, 9 k-points) on 4 vCPUs, summing to 67 min.", "r²SCAN+rVV10 single point, 4 runs (40 atoms): from 11 s (9 k-points) to 30 s (12 k-points) on 16 vCPUs, summing to 93 s.", "r²SCAN+rVV10 single point (40 atoms, 16 k-points): 3 s on one H100 GPU.", "r²SCAN DFPT permittivity and Born charges with their ground state (8 atoms, 75 k-points, further k-points of its own for the field's response): 29 s on 4 vCPUs (Intel Xeon 6975P-C).", "phono3py and FourPhonon, phonon Boltzmann transport with three-phonon scattering and randomly sampled four-phonon processes, after a fit of force constants to given forces (8 atoms, 1,210 three-phonon q-points): 2.6 min on 16 vCPUs (Intel Xeon).", "Together these used 5.6 vCPU-hours and 3 s of an H100."]}}